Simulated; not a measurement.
{"formula": "ZrAgAu", "space_group": "Imm2", "property": "relaxed structure and formation energy", "method": {"name": "r²SCAN", "program": "our DFT code", "known_error": "On alloys and other crystals with few anions or none in our tests, it missed measured formation enthalpies by 0.05 eV per atom and volumes by 1.5% on average. Its competing phases and elements may have used any of our builds. Put on one zero, their energies agreed within 0.13 meV per atom in nine of ten, but about one magnetic run in fifty ended in another state."}, "notes": ["A learned potential took the relaxation's first steps, and DFT finished it. No distortion of lower symmetry was looked for, except any that an order of spins or orbitals brings, so the crystal may be unstable against one.", "The values with spin–orbit coupling rest on a further run, with no atom moved. All the others leave it out. In our tests on six compounds, our DFT code and VASP differed by 0.01 eV per atom on average in the coupling's effect on the formation energy.", "The hull is built from a list of measured and predicted phases of these elements, in the same method. Most of those were relaxed by a learned potential and then loosely by DFT, which in a few left the potential's cell as it was.", "In our tests the cohesive energies of 22 transition metals missed by 0.4 eV per atom on average, and a compound carries its elements' errors in proportion.", "The states at the Fermi level are averaged over about 0.1 eV.", "The formation energy is relative to ω-Zr (lower in r²SCAN than its usual form), fcc Ag and fcc Au.", "Our list of phases has no other structure of this formula, so none was compared."], "structure": {"cell": {"a": 3.243, "b": 3.913, "c": 8.832}, "sites": [["Zr", "2a", 0, 0, 0], ["Ag", "2a", 0, 0, 0.3275], ["Au", "2a", 0, 0, 0.6651]], "relaxed_in": "r²SCAN", "before_relaxation": {"source": "a calculated one from the Alexandria database", "space_group": "Imm2", "cell": {"a": 3.15, "b": 4.071, "c": 8.91}, "sites": [["Zr", "2a", 0, 0, 0], ["Ag", "2a", 0, 0, 0.3286], ["Au", "2a", 0, 0, 0.6644]]}}, "values": {"formation_energy_eV_per_atom": -0.36, "energy_above_hull_meV_per_atom": 40, "cohesive_energy_eV_per_atom": 4.35, "band_gap_eV": 0.0, "states_at_fermi_level_per_eV_per_atom": 0.5, "unenhanced_sommerfeld_coefficient_mJ_per_K2_per_mol_of_atoms": 1.18, "density_g_per_cm3": 11.74, "volume_Å3_per_atom": 18.68, "magnetic_order": "none", "formation_energy_with_spin_orbit_eV_per_atom": -0.378, "band_gap_with_spin_orbit_eV": 0.0, "states_at_fermi_level_with_spin_orbit_per_eV_per_atom": 0.5, "dimensions_of_bonding": 3, "is_polar": true, "nearest_neighbours_Å": {"Zr–Ag": 2.89, "Ag–Au": 2.92}, "neighbours": {"Zr": "5 Ag (1 at 2.89 and 4 at 2.96 Å), 5 Au (4 at 2.93 and 1 at 2.96 Å) and 2 Zr at 3.24 Å [cuboctahedron]", "Ag": "5 Zr (1 at 2.89 and 4 at 2.96 Å), 5 Au (4 at 2.92 and 1 at 2.98 Å) and 2 Ag at 3.24 Å [cuboctahedron]", "Au": "5 Ag (4 at 2.92 and 1 at 2.98 Å), 5 Zr (4 at 2.93 and 1 at 2.96 Å) and 2 Au at 3.24 Å [cuboctahedron]"}, "lowest_mixture_of_other_formulas": [{"formula": "ZrAu", "space_group": "P4/nmm", "share_of_atoms": 0.667, "formation_energy_eV_per_atom": -0.599, "structure_is_by_analogy": true}, {"formula": "Ag", "share_of_atoms": 0.333}], "energy_above_that_mixture_meV_per_atom": 40}, "notes_on_the_results": {"notes": ["No lower state came from starting with parallel or opposed spins. The first, coarse run had moments, which died in the relaxation."]}, "run_times": {"relaxation_and_ground_state": ["The learned potential PET-MAD, first guess at the structure, which DFT may not use (3 atoms): 22 s on 4 vCPUs (AMD EPYC).", "Our DFT code, r²SCAN single point, 9 runs: from 7 s (3 atoms, 147 k-points, spin-polarised) to 28 s (6 atoms, 288 k-points, spin-polarised, light settings) on 4 vCPUs (AMD EPYC), summing to 2.5 min.", "Our DFT code, r²SCAN relaxation, 2 runs (3 atoms, 768 k-points, spin-polarised, 5 steps): 27 to 35 s each on 4 vCPUs (AMD EPYC).", "Our DFT code, r²SCAN relaxation (3 atoms, 3,840 k-points, 6 steps): 18 s on 16 vCPUs (AMD EPYC).", "Our DFT code, r²SCAN single point with band energies (3 atoms, 864 k-points, bands at 598 k-points): 30 s on 4 vCPUs (AMD EPYC).", "Our DFT code, r²SCAN single point with density of states (3 atoms, 3,087 k-points): 30 s on 4 vCPUs (AMD EPYC).", "Our DFT code, r²SCAN+SOC single point with density of states (3 atoms, 3,087 k-points): 30 s on 16 vCPUs (AMD EPYC).", "Together these used 32 vCPU-minutes."]}}